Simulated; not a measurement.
{"formula": "MgCdTeSe", "space_group": "R3m", "property": "point defect", "of": {"defect": "Li on Mg's site"}, "method": {"name": "HSE06 supercell at one k-point, with the atoms held where r²SCAN+rVV10 left them after a search in PBEsol, and corrected for its size", "program": "VASP 6.6.1, with our DFT code for the band gap and the permittivities, and pydefect 0.10.1 for the correction"}, "notes": ["Charges from +1 to −1 were calculated, in a supercell of 48 atoms whose images lie 11.7 Å apart. There, at one mean-value k-point, away from Γ, VASP relaxed ten defect structures with PBEsol, and then, with r²SCAN+rVV10, the best at each charge that the defect held. A relaxation stops, often at its first step in the second functional, once it is predicted to gain under 4 meV more in the first or 8 meV in the second, and that gain is counted. One that runs out of steps may have up to 50 meV left. The size correction (after Kumagai and Oba) uses a static permittivity of 8.5.", "Only the nearest neighbours are listed, so longer bonds may be left out.", "A shallow level's depth isn't the hybrid's own, since the model takes its mass and permittivity from the study in r²SCAN.", "The remaining notes are on the crystal's structure and ground state.", "The gap in r²SCAN+rVV10 is typically 20 to 30% too narrow, by our tests.", "With spin–orbit coupling a gap in r²SCAN+rVV10 is usually too narrow, so it needn't be nearer the real one than the gap without."], "caution": "Some of these results are doubtful; see the notes after them.", "structure": {"cell": {"a": 4.409, "c": 21.656}, "sites": [["Mg", "3a", 0, 0, 0], ["Cd", "3a", 0, 0, 0.4864], ["Te", "3a", 0, 0, 0.8709], ["Se", "3a", 0, 0, 0.364]], "relaxed_in": "r²SCAN+rVV10", "starting_structure": "a calculated one from the Alexandria database"}, "values": {"host_band_gap_eV": 1.83, "stable_charges": [0, -1], "transition_levels": [{"charges": "0/-1", "above_valence_band_eV": 0.11, "below_conduction_band_eV": 1.72, "kind": "shallow acceptor"}]}, "ground_state": {"method": "r²SCAN+rVV10", "program": "our DFT code", "energy_above_hull_meV_per_atom": 72, "magnetic_order": "none"}, "notes_on_the_results": {"notes": ["VASP then ran HSE06 on two of the defect's structures and on the perfect cell, with the atoms held. Those are the states that were stable in r²SCAN or might become so, and the hybrid hasn't tested any other charge. The valence-band top is the perfect cell's highest level, moved by r²SCAN's step from its k-point to the true top, and the gap of 1.8 eV is HSE06's by our DFT code. These values leave out spin–orbit coupling, which narrows the ground state's gap by 0.26 eV.", "As the Fermi level rises through the gap, the defect's charge goes from 0 to −1. (0/−1) is shallow: no deeper state of its hole was found, and a hydrogen-like model with a calculated band mass of 0.59 free-electron masses binds it by roughly 0.11 eV. No positive state was found to be stable in the gap.", "Counting from the valence-band top, the study from r²SCAN+rVV10's energies, in the same gap, has (0/−1) shallow, about 0.11 eV from the valence-band top by a hydrogen-like model.", "At a charge of −1, it has 3 Se at 2.63 Å and 1 Te at 2.79 Å, where Mg had 3 Se at 2.63 Å and 1 Te at 2.80 Å.", "In HSE06 some of the charge is in a band at a charge of 0, so that state is left out.", "These further numbers aren't settled. A state at a charge of 0 isn't counted, since some of the charge is in a band. If it is counted, then by HSE06's own states, at 0 and −1, (0/−1) lies 0.07 eV above the valence-band top. The energy of so spread a hole depends on the cell. At its one k-point, the perfect crystal's highest filled level lies 0.23 eV below the valence-band top, and the hole gains up to 0.09 eV by exchange with itself."], "on_the_method": {"known_error": "Only two deep acceptors' levels were checked, which were 0.06 and 0.13 eV deeper than measured."}}, "run_times": {"this_property": ["Our DFT code, r²SCAN single point, 2 runs (4 atoms): 7 s (108 k-points) and 10 s (338 k-points) on 4 vCPUs (AMD EPYC).", "Our DFT code, r²SCAN single point with band energies, 2 runs (4 atoms, 108 k-points): 6 s (bands at 3 k-points) and 11 s (bands at 68 k-points) on 4 vCPUs (AMD EPYC).", "Our DFT code, HSE06 single point (4 atoms, 108 k-points): 18 s on 16 vCPUs (AMD EPYC).", "Our DFT code, r²SCAN single point with band energies (4 atoms, 196 k-points, bands at 4 k-points): 11 s on 4 vCPUs (Intel Xeon Platinum 8124M).", "Our DFT code, r²SCAN DFPT Γ-point phonons, permittivity and Born charges with their ground state (4 atoms, 108 k-points, 256-point k-mesh for the density and further k-points of its own for the field's response): 78 s on 4 vCPUs (Intel Xeon 6975P-C).", "pydefect, finite-size charge corrections, 10 runs: 2 to 3 s each on 4 vCPUs, summing to 22 s.", "Its runs, timed or not, include those on the perfect crystal, and the semilocal search for the defect's structures."]}}